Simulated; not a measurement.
{"formula": "LiTlSnBr4", "space_group": "P2_1/m", "property": "electric field gradients and quadrupole couplings", "method": {"name": "r²SCAN+rVV10", "program": "dft", "known_error": "In our tests on 74 crystals, 83 quadrupole couplings of various elements lay typically 10% from the measured ones, and within 25% four times in five, though small ones can be far off."}, "notes": ["The gradients are for atoms at rest. Vzz is the tensor's principal value of largest size. A coupling is the size of eQVzz/h, for the isotope's tabulated quadrupole moment Q (Stone, IAEA, INDC(NDS)-0833, 2021). A site's number counts its element's sites in the structure's order.", "Spin–orbit coupling is left out, which can move the gradients at and beside Tl and Sn. In our tests it moved some heavy elements' by next to nothing, and Bi's in Bi₂Se₃ by over half.", "We haven't compared a gradient at Tl with measurement, so the known error doesn't cover it.", "The remaining notes are on the crystal's structure and ground state.", "Without spin–orbit coupling, the gap in r²SCAN+rVV10 of a halide of Tl or Pb is typically about 10% too narrow.", "With spin–orbit coupling a gap in r²SCAN+rVV10 is usually too narrow, so it needn't be nearer the real one than the gap without."], "structure": {"cell": {"a": 6.935, "b": 7.188, "c": 8.865, "beta": 108.46}, "sites": [["Li", "2e", 0.2152, 0.25, 0.3082], ["Tl", "2e", 0.7567, 0.25, 0.9267], ["Sn", "2e", 0.7631, 0.25, 0.4165], ["Br", "2e", 0.4303, 0.25, 0.1329], ["Br", "2e", 0.4343, 0.25, 0.5833], ["Br", "4f", -0.0352, 0.5054, 0.2611]], "relaxed_in": "r²SCAN+rVV10", "starting_structure": "a calculated one from the Alexandria database"}, "values": {"sites": {"Li": {"Vzz_1e21_V_per_m2": -0.021, "asymmetry": 0.07, "isotope": "7Li", "quadrupole_coupling_size_MHz": 0.021, "highest_NQR_line_MHz": 0.01}, "Tl": {"Vzz_1e21_V_per_m2": -9.32, "asymmetry": 0.4}, "Sn": {"Vzz_1e21_V_per_m2": 8.11, "asymmetry": 0.55}, "Br1": {"Vzz_1e21_V_per_m2": 14.5, "asymmetry": 0.5, "Vzz_axis": "at 87° to its shortest bond (to Li)", "isotope": "79Br", "quadrupole_coupling_size_MHz": 108, "highest_NQR_line_MHz": 56.4}, "Br2": {"Vzz_1e21_V_per_m2": -5.37, "asymmetry": 0.46, "Vzz_axis": "along b", "isotope": "79Br", "quadrupole_coupling_size_MHz": 40.1, "highest_NQR_line_MHz": 20.7}, "Br3": {"Vzz_1e21_V_per_m2": 14.2, "asymmetry": 0.6, "Vzz_axis": "at 89° to its shortest bond (to Li)", "isotope": "79Br", "quadrupole_coupling_size_MHz": 106, "highest_NQR_line_MHz": 55.9}}}, "ground_state": {"method": "r²SCAN+rVV10", "program": "dft", "energy_above_hull_meV_per_atom": 56, "magnetic_order": "none"}, "notes_on_the_results": {"notes": ["By Löwdin's projections, Br1's p orbital along the axis of Vzz holds 1.70 electrons, and the two across it 1.87 each on average; Br2's p orbital along the axis of Vzz holds 1.89 electrons, and the two across it 1.81 each on average; Br3's p orbital along the axis of Vzz holds 1.70 electrons, and the two across it 1.87 each on average. These counts move charge from anions to cations, so they compare only between sites with like neighbours, and to about 0.03 electron. In our tests an imbalance of under 0.2 electron followed the gradient poorly."]}, "run_times": {"this_property": ["r²SCAN+rVV10 single point with electric field gradients (14 atoms, 96 k-points): 11 s on 16 vCPUs (Intel Xeon).", "r²SCAN+rVV10 single point (14 atoms, 96 k-points): 8 s on 16 vCPUs (Intel Xeon).", "Together these used 5.1 vCPU-minutes."]}}